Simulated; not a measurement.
{"title": "Selective deposition: the packing of a layer of BuSH [butanethiol] on Si₀.₅Ge₀.₅(100), with OH on each dimer's Si and H on its Ge, on alternate sides of the row", "series": [{"series": "Selective deposition: a layer of BuSH [butanethiol] on each surface", "what_changes": "the surface"}, {"series": "Selective deposition: a layer of each inhibitor on Si₀.₅Ge₀.₅(100), with OH on each dimer's Si and H on its Ge, on alternate sides of the row", "what_changes": "the inhibitor"}], "layer": "a layer of C₄H₉S and H from BuSH, held by S–Si bonds, in which each molecule has opened one of the face's own bonds", "equation": "BuSH → C₄H₉S* + H*", "notation": "A star marks what is bound to the surface. The bonds to the face that are named or listed are only those of each molecule's largest fragment.", "method": {"slab": "The slab was cut from the bulk crystal, with 7 atomic layers and an H-capped back. The lowest 2 layers and their H are held. The best arrangements from annealing with the learned potential PET-MAD-S were at most 0.01 eV lower in DFT. For this record DFT relaxed all but the 32 held atoms of the slab's 84 (Ge₂₈Si₂₈H₂₄O₄), in a periodic cell of 11.07 by 11.07 Å at 90° (1.22 nm²) that is 32.5 Å high.", "dft": "Plane-wave PAW DFT, with a cutoff of 540 eV (around which the plane waves fade out), a 2×2 mesh of k-points shifted from Γ by 0.5 and 0.5 of a step, Gaussian smearing of 0.01 eV and a dipole correction. Each gas is one molecule in a box, at the same cutoff. Structures were converged on r²SCAN+rVV10's own forces, nearly always to 0.04 eV/Å, and to 0.1 unless a doubt says otherwise, by our optimiser, in which a learned potential only chooses the next point. Each energy is then a single point with a search for lower electronic states, magnetic ones included. The values in HSE06-D3(BJ), optB88-vdW, rev-vdW-DF2 and ωB97M-V are such single points on r²SCAN+rVV10's structures, and not those methods' own minima or saddles.", "form": "Its form is the product of a first reaction on the clean face: scission of its S–H bond. Each molecule adds across a bond of the face's, which opens. Only bonds between the same elements as in that reaction, at about the same depths, were tried, and at most one at each of the face's atoms.", "search": "Molecules were added one at a time, from 261 starts in all, which the potential PET-MAD (PET-MAD-S 1.6, learned from r²SCAN without spin), with D3(BJ) added, relaxed and ranked. In that search each took the lowest site that was left, and the earlier ones kept theirs, though DFT may have preferred other sites at each coverage. The best were also annealed from 450 K with a second learned potential. At each listed coverage DFT took a few steps from the best few of each search, and relaxed the lowest. A lower packing may exist."}, "known_errors": ["This method's transition states missed our check against measurements: r²SCAN+rVV10 put 18 of 19, mostly of small molecules on silicon and metals, lower against the gas than experiments do, and was off by 0.38 eV on average (76% of their mean size, or 3.7 decades in a rate at 250 °C), and rev-vdW-DF2 by 0.30 eV (59%). A second check judged r²SCAN+rVV10's mean errors by pass marks that we fixed beforehand. Its measurements are mostly of small molecules, and its desorptions mostly of weakly bound ones, near 200 K. The 55 free-energy barriers to desorption from metals were 22% off, mostly too high, which passes, but is no better than guessing one value for all (rev-vdW-DF2 was 30% off, mostly too low, and misses). Without Au and Ag r²SCAN+rVV10's error is 32%, which would miss. The 31 on bare oxides and graphite were 18% off, which passes (rev-vdW-DF2 was 29% off, and misses). The 20 prefactors of desorption were 1.5 decades off, mostly too high, which only just passes, but is no better than guessing one value for all. The 16 free-energy barriers to a first reaction on metals were 26% off, mostly too low, which misses (rev-vdW-DF2 was 26% off, mostly too low, and misses). The 14 free-energy barriers to a layer's decomposition on metals were 51% off, mostly too high, which misses, and is no better than guessing one value for all (rev-vdW-DF2 was 50% off, and misses). The worst was four times too high, in a perfect layer that left its fragments no free site, and 3 more layers gave no value. The 10 chances that a precursor reacts at a collision were 4.2 decades off, too high in 8, which misses, and is no better than guessing one value for all (rev-vdW-DF2 was 4.0 decades off, too high in 8, and misses). About half of those references are our estimates from the dose that saturates a face, whereas the calculation is for its best site. The 12 chances that H₂ or CH₄ reacts at a collision with a metal were 1.6 decades off, too high in 12, which passes (rev-vdW-DF2 was 1.0 decades off, too high in 10, and passes). The 43 full layers' densities were 27% off, which misses. On metals the outcome was right for 42 of 43 molecules that react on heating, and 18 of 27 that leave whole, which misses. Another 5 of its slowest cases hadn't ended. No rate was checked for a precursor of Mo, Ru or Hf, on a native oxide, or for any precursor on a layer.", "Of 30 random early layers that were searched again, twice as hard and from another seed, 28 (nine on conductors) were compared in r²SCAN+rVV10, as the other two had since been given another form. The full layer's count changed in 10 (36%), by one molecule in seven and by two in three, so its density is rough. At the same coverage the mean energy of adding moved by 0.05 eV on average (4% of its mean size), either way. The first molecule's moved by over 0.1 eV in five, and by 0.69 eV (32%) at most.", "The alloy is one random arrangement, with each layer half Ge and every dimer Si–Ge, whereas Ge gathers at a real face.", "Every molecule takes one form, that of the first on the clean face, and counts only if it lies about as close to the face as that. Later reactions, such as further bonds to the face or cross-links, are left out, as are the barriers to adding each molecule. The cell holds a whole number of molecules, so the density comes in steps of 0.82 per nm². A real layer has disorder and gaps that so small a cell can't show.", "Energies are electronic ones, extrapolated to no smearing, with no zero-point, thermal or entropy terms and no spin–orbit coupling. They hold for this slab and coverage, and the slab's size wasn't varied for this case.", "These are calculated steps on ideal slabs, and no forecast of whether or where a film grows, even where the methods agree. A rule that we built on such steps called 22 of 50 published cases of selective deposition rightly (44%), where always saying “no selectivity” gets 25."], "doubts": ["Some of these results are doubtful; see the notes after them."], "coverages": {"about": "An energy of adding is the equation's, for each molecule that was added since the row before, and is negative where that is favourable. Heights are those of each molecule's top atom above the clean face's four highest heavy atoms. The hidden share and the widest opening (a circle's diameter) are of the molecules' van der Waals spheres, seen from straight above. The spacing is the mean distance to the nearest molecule's foot. Charges are Bader's, for each molecule's largest fragment. All but the energies are r²SCAN+rVV10's.", "in_order": [{"molecules": 0, "per_nm2": 0.0, "protons_on_the_face": {"O–H": 4}, "dipole_e_Å": 0.23, "levels_from_the_vacuum_eV": {"highest_filled": -4.72, "lowest_empty": -3.23}}, {"molecules": 1, "per_nm2": 0.8, "energy_of_adding_eV": {"r²SCAN+rVV10": -0.94, "rev-vdW-DF2": -0.81, "optB88-vdW": -0.99, "HSE06-D3(BJ)": -0.98, "ωB97M-V": -1.07}, "bonds_to_the_face": {"S–Si": {"for_each_molecule": 1.0, "mean_Å": 2.13}}, "heights_Å": [3.8], "spacing_Å": 11.1, "hidden_share": 0.3, "widest_opening_Å": 7.9, "charge_e": -0.71, "protons_on_the_face": {"O–H": 4}, "dipole_e_Å": 0.39, "levels_from_the_vacuum_eV": {"highest_filled": -4.48, "lowest_empty": -2.91}}, {"molecules": 2, "per_nm2": 1.6, "is": "the full layer", "bonds_to_the_face": {"S–Si": {"for_each_molecule": 1.0, "mean_Å": 2.13}}, "heights_Å": [3.7, 5.1], "spacing_Å": 3.6, "hidden_share": 0.54, "widest_opening_Å": 5.4, "charge_e": -0.69, "protons_on_the_face": {"O–H": 4}, "dipole_e_Å": 0.39, "levels_from_the_vacuum_eV": {"highest_filled": -4.44, "lowest_empty": -2.86}}, {"molecules": 3, "per_nm2": 2.4, "is": "one more than the full layer", "bonds_to_the_face": {"S–Si": {"for_each_molecule": 1.0, "mean_Å": 2.15}}, "heights_Å": [3.6, 4.8, 5.0], "spacing_Å": 4.0, "hidden_share": 0.78, "widest_opening_Å": 2.6, "charge_e": -0.68, "protons_on_the_face": {"O–H": 4}, "dipole_e_Å": 0.45, "levels_from_the_vacuum_eV": {"highest_filled": -4.34, "lowest_empty": -2.7}}]}, "full_layer": {"criterion": "By our own criterion the layer is full once further molecules would each gain over 0.5 eV less than the first, on average. That is the least limit that we use.", "molecules": 2, "per_nm2": 1.6, "count_by_each_method_among_the_listed_coverages": {"r²SCAN+rVV10": 2, "rev-vdW-DF2": 2, "optB88-vdW": 2, "HSE06-D3(BJ)": 2, "ωB97M-V": 2}}, "values": [{"quantity": "the energy of adding the first molecule", "eV": {"r²SCAN+rVV10": -0.94, "rev-vdW-DF2": -0.81, "optB88-vdW": -0.99, "HSE06-D3(BJ)": -0.98, "ωB97M-V": -1.07}, "agreement": "The slab's 5 methods with dispersion agree on the sign, and span 0.26 eV, or 28% of r²SCAN+rVV10's value."}, {"quantity": "the mean energy of adding a molecule, up to the full layer", "eV": {"r²SCAN+rVV10": -0.96, "rev-vdW-DF2": -0.83, "optB88-vdW": -1.03, "HSE06-D3(BJ)": -1.01, "ωB97M-V": -1.1}, "agreement": "The slab's 5 methods with dispersion agree on the sign, and span 0.27 eV, or 28% of r²SCAN+rVV10's value."}], "structure": {"about": "The full layer as r²SCAN+rVV10 relaxed it, in Å, without the hydrogens on carbon. The vacuum lies along +z.", "cell_in_the_plane": [[11.07, 0.0], [0.0, 11.07]], "molecules": ["C -0.01 7.80 21.17; C -0.43 8.07 19.73; C 0.45 9.11 19.05; C 0.01 9.34 17.62; S 1.09 10.59 16.81; H 2.74 8.35 16.65", "C 9.21 1.05 19.62; C 7.88 1.70 19.26; C 7.07 0.84 18.30; C 5.75 1.49 17.91; S 4.59 0.38 17.00; H 2.87 2.52 16.62"], "atoms_of_the_face_that_they_are_bonded_to": "Si 5.66 -0.18 15.24; Ge 3.05 8.03 15.19; Si -0.13 11.21 15.18; Ge 2.51 2.97 15.22"}, "notes_on_the_results": {"doubts": ["By r²SCAN+rVV10 this form wouldn't be taken up in 100 s at 100 Pa and then stay for a second, between 100 and 300 °C, so the layer may not form.", "The layer that we call full hides 54% of the face, not counting the face's own groups, and has an opening 5.4 Å wide. One more molecule can be added, and only our criterion on its energy stops the layer there."]}, "run_times": ["search for a layer's packing with the learned potential PET-MAD and D3(BJ), 5 runs (99 to 159 atoms): 2 to 693 s each on 32 vCPUs (AMD EPYC).", "r²SCAN+rVV10 relaxation, with the learned potential PET-MAD choosing the steps, 3 runs (84 to 99 atoms): 66 to 786 s each on 16 vCPUs (Intel Xeon).", "r²SCAN+rVV10 single point, with a search for lower electronic states, 7 runs (84 to 144 atoms): 140 to 427 s each on 16 vCPUs (AMD EPYC, Intel Xeon).", "anneals by molecular dynamics, and relaxations with a learned potential, and not DFT, 4 runs (99 to 144 atoms): 121 to 167 s each on one shared H100.", "r²SCAN+rVV10 start of a relaxation, with the learned potential PET-MAD choosing the steps, 20 runs (99 to 144 atoms): 67 to 341 s each on 16 vCPUs (AMD EPYC, Intel Xeon).", "r²SCAN+rVV10 relaxation of a molecule in the DFT code, with the learned potential PET-MAD choosing the steps (15 atoms): 24 s on 8 vCPUs (AMD EPYC).", "r²SCAN+rVV10 single point of a molecule in the DFT code, with a search for lower electronic states (15 atoms): 27 s on 8 vCPUs (AMD EPYC).", "search for a layer's weakest molecule with the learned potential PET-MAD and D3(BJ) (114 atoms): 55 s on 16 vCPUs (Intel Xeon).", "rev-vdW-DF2 single point, with a search for lower electronic states, 5 runs (84 to 129 atoms): 85 to 146 s each on 16 vCPUs (AMD EPYC).", "optB88-vdW single point, with a search for lower electronic states, 5 runs (84 to 129 atoms): 99 to 609 s each on 16 vCPUs (AMD EPYC, Intel Xeon).", "HSE06-D3(BJ) single point, with a search for lower electronic states, 5 runs (84 to 129 atoms): 644 to 1,991 s each on 16 vCPUs (AMD EPYC, Intel Xeon).", "ωB97M-V single point, with a search for lower electronic states, 4 runs (84 to 114 atoms): 2,207 to 7,856 s each on 16 vCPUs (AMD EPYC, Intel Xeon).", "a run of the DFT code that needed more memory (129 atoms): 839 s on 16 vCPUs (AMD EPYC).", "ωB97M-V single point, with a search for lower electronic states (129 atoms): 1,816 s on 32 vCPUs (AMD EPYC).", "rev-vdW-DF2 single point of a molecule in the DFT code, with a search for lower electronic states (15 atoms): 24 s on 8 vCPUs (AMD EPYC).", "optB88-vdW single point of a molecule in the DFT code, with a search for lower electronic states (15 atoms): 21 s on 8 vCPUs (AMD EPYC).", "HSE06-D3(BJ) single point of a molecule in the DFT code, with a search for lower electronic states (15 atoms): 27 s on 8 vCPUs (AMD EPYC).", "ωB97M-V single point of a molecule in the DFT code, with a search for lower electronic states (15 atoms): 72 s on 8 vCPUs (AMD EPYC)."]}